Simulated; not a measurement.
{"formula": "BaSrMg2In2", "space_group": "P-3m1", "property": "Bader charges", "method": {"name": "r²SCAN, with Bader's analysis of the density", "program": "our DFT code", "known_error": "In our tests on over 100 crystals, our DFT code's and VASP's mean charges of an element differed by 0.01 e in the median, and by about 0.3 e at most, in perchlorates, where our DFT code's match a calculation with all the electrons."}, "notes": ["A Bader charge is not an oxidation state: in a salt it's usually smaller, and in an alloy it also counts how the atoms share the space.", "Our own script averages the atoms' charges, and gives any maximum of the density on a bond between two like atoms of a non-metal or metalloid to those atoms.", "Electrons between the atoms, as in an electride, count as an atom's unless the density has a maximum there."], "structure": {"cell": {"a": 5.208, "c": 8.417}, "sites": [["Ba", "1a", 0, 0, 0], ["Sr", "1b", 0, 0, 0.5], ["Mg", "2d", "1/3", "2/3", 0.3015], ["In", "2d", "1/3", "2/3", 0.7126]], "relaxed_in": "r²SCAN", "starting_structure": "a calculated one from the Alexandria database"}, "values": {"mean_charges_e": {"Ba": 1.22, "Sr": 1.25, "Mg": 1.04, "In": -2.27}, "mean_basin_volumes_Å3": {"Ba": 33.6, "Sr": 21.1, "Mg": 14.7, "In": 56.8}}, "ground_state": {"method": "r²SCAN", "program": "our DFT code", "energy_above_hull_meV_per_atom": 35, "magnetic_order": "none"}, "run_times": {"this_property": ["Our DFT code, r²SCAN single point with Bader charges (6 atoms, 450 k-points): 18 s on 4 vCPUs (AMD EPYC)."]}}